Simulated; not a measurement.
{"formula": "CaMg5Ni2", "space_group": "Immm", "property": "relaxed structure and formation energy", "method": {"name": "r²SCAN", "program": "dft", "known_error": "On alloys and other crystals with few anions or none in our tests, it missed measured formation enthalpies by 0.05 eV per atom and volumes by 1.5% on average. Its competing phases and elements may have used any of our builds. Put on one zero, their energies agreed within 0.13 meV per atom in nine of ten, but about one magnetic run in fifty ended in another state."}, "notes": ["A learned potential took the relaxation's first steps, and DFT finished it. No distortion of lower symmetry was looked for, except any that an order of spins or orbitals brings, so the crystal may be unstable against one.", "The hull is built from a list of measured and predicted phases of these elements, in the same method. Most of those were relaxed by a learned potential and then loosely by DFT, which in a few left the potential's cell as it was.", "In our tests the cohesive energies of 22 transition metals missed by 0.4 eV per atom on average, and a compound carries its elements' errors in proportion.", "The states at the Fermi level are averaged over about 0.1 eV.", "A label such as Mg1 counts that element's sites, in the structure's order.", "The formation energy is relative to fcc Ca, hcp Mg and ferromagnetic fcc Ni.", "Our list of phases has no other structure of this formula, so none was compared."], "values": {"formation_energy_eV_per_atom": -0.036, "energy_above_hull_meV_per_atom": 96, "cohesive_energy_eV_per_atom": 2.53, "band_gap_eV": 0.0, "states_at_fermi_level_per_eV_per_atom": 0.57, "unenhanced_sommerfeld_coefficient_mJ_per_K2_per_mol_of_atoms": 1.34, "density_g_per_cm3": 2.8, "volume_Å3_per_atom": 20.67, "magnetic_order": "none", "dimensions_of_bonding": 3, "is_polar": false, "nearest_neighbours_Å": {"Mg–Ni": 2.53, "Ca–Ni": 3.19}, "neighbours": {"Ca": "4 Ni at 3.19 Å and 14 Mg (4 at 3.60, 8 at 3.67 and 2 at 3.99 Å)", "Mg1": "2 Ni at 2.53 Å (180° apart), 8 Mg at 3.05 Å and 2 Ca at 3.99 Å", "Mg2": "3 Ni (1 at 2.63 and 2 at 2.72 Å), 6 Mg at 2.87 to 3.29 Å and 3 Ca (1 at 3.60 and 2 at 3.67 Å)", "Ni": "7 Mg (1 at 2.53, 2 at 2.63 and 4 at 2.72 Å) and 2 Ca at 3.19 Å"}, "lowest_mixture_of_other_formulas": [{"formula": "Mg2Ni", "space_group": "P6_222", "share_of_atoms": 0.5, "formation_energy_eV_per_atom": -0.123, "structure_is_from": "the Materials Project"}, {"formula": "CaMg2", "space_group": "P6_3/mmc", "share_of_atoms": 0.375, "formation_energy_eV_per_atom": -0.131, "structure_is_from": "the Materials Project"}, {"formula": "MgNi2", "space_group": "P6_3/mmc", "share_of_atoms": 0.125, "formation_energy_eV_per_atom": -0.167, "structure_is_from": "the Materials Project"}], "energy_above_that_mixture_meV_per_atom": 96}, "structure": {"cell": {"a": 4.207, "b": 7.976, "c": 9.855}, "sites": [["Ca", "2a", 0, 0, 0], ["Mg", "2d", 0.5, 0, 0.5], ["Mg", "8l", 0, 0.1845, 0.3333], ["Ni", "4j", 0.5, 0, 0.2433]], "relaxed_in": "r²SCAN", "before_relaxation": {"source": "a calculated one from the Alexandria database", "space_group": "Immm", "cell": {"a": 4.139, "b": 8.094, "c": 10.014}, "sites": [["Ca", "2a", 0, 0, 0], ["Mg", "2d", 0.5, 0, 0.5], ["Mg", "8l", 0, 0.1858, 0.3354], ["Ni", "4j", 0.5, 0, 0.2432]]}}, "notes_on_the_results": {"notes": ["No lower state came from starting with parallel or opposed spins."]}, "run_times": {"relaxation_and_ground_state": ["The learned potential PET-OMat, first guess at the structure, which DFT may not use (8 atoms): 9 s on 4 vCPUs (AMD EPYC).", "r²SCAN single point, 7 runs (8 atoms): from 11 s (288 k-points, light settings) to 26 s (288 k-points, spin-polarised, light settings) on 4 vCPUs (AMD EPYC), summing to 1.8 min.", "r²SCAN single point, 4 runs (16 atoms, 144 k-points, spin-polarised, light settings): 6 to 13 s each on 16 vCPUs (AMD EPYC), summing to 35 s.", "r²SCAN relaxation (8 atoms, 288 k-points, 5 steps): 10 s on 16 vCPUs (AMD EPYC).", "r²SCAN single point with band energies (8 atoms, 288 k-points, bands at 300 k-points): 11 s on 16 vCPUs (AMD EPYC).", "Together these used 23 vCPU-minutes."]}}